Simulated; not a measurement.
{"formula": "Co6RhPt", "space_group": "P-6m2", "property": "relaxed structure and formation energy", "method": {"name": "r²SCAN", "program": "dft", "known_error": "On magnetic metals in our tests, it missed measured formation enthalpies by 0.08 eV per atom and volumes by 2% on average. Its competing phases and elements may have used any of our builds. Put on one zero, their energies agreed within 0.13 meV per atom in nine of ten, but about one magnetic run in fifty ended in another state."}, "notes": ["A learned potential took the relaxation's first steps, and DFT finished it. No distortion of lower symmetry was looked for, except any that an order of spins or orbitals brings, so the crystal may be unstable against one.", "The values with spin–orbit coupling rest on a further run, with no atom moved and the spins started along c. All the others leave it out.", "The hull is built from a list of measured and predicted phases of these elements, in the same method. Most of those were relaxed by a learned potential and then loosely by DFT, which in a few left the potential's cell as it was.", "In our tests the cohesive energies of 22 transition metals missed by 0.4 eV per atom on average, and a compound carries its elements' errors in proportion.", "The states at the Fermi level are averaged over about 0.1 eV.", "A label such as Co1 counts that element's sites, in the structure's order.", "The formation energy is relative to ferromagnetic fcc Co (lower in r²SCAN than its usual form), fcc Rh and fcc Pt.", "r²SCAN puts the magnetic metals Cr, Fe and Co too low in energy beside many of their compounds, so one that has been made can seem unstable, most of all where that element is among its competing phases. In our tests, the formation energies of CoSb, Co₂P, Zr₂Co, HfCo₂, FeGe, FeSi and Cr₃Si lay about 0.1 to 0.2 eV per atom above measured ones, but those of Pt's alloys with Cr or Fe (CrPt₃, FePt, FePt₃ and Fe₃Pt) lay about as far below.", "The magnetic orders were compared without spin–orbit coupling, which is strong on Rh, and can change which is lowest.", "r²SCAN can give a metal moments that are too large, or that the real one lacks, and can choose the wrong order."], "structure": {"cell": {"a": 5.166, "c": 4.09}, "sites": [["Co", "3j", 0.5085, 0.4915, 0], ["Co", "3k", 0.8261, 0.1739, 0.5], ["Rh", "1a", 0, 0, 0], ["Pt", "1d", "1/3", "2/3", 0.5]], "relaxed_in": "r²SCAN", "before_relaxation": {"source": "a calculated one from the Alexandria database", "space_group": "P-6m2", "cell": {"a": 5.208, "c": 4.118}, "sites": [["Co", "3j", 0.5087, 0.4913, 0], ["Co", "3k", 0.8259, 0.1741, 0.5], ["Rh", "1a", 0, 0, 0], ["Pt", "1d", "1/3", "2/3", 0.5]]}}, "values": {"formation_energy_eV_per_atom": -0.049, "energy_above_hull_meV_per_atom": 17, "cohesive_energy_eV_per_atom": 4.98, "band_gap_eV": 0.0, "states_at_fermi_level_per_eV_per_atom": 0.81, "unenhanced_sommerfeld_coefficient_mJ_per_K2_per_mol_of_atoms": 1.91, "density_g_per_cm3": 11.44, "volume_Å3_per_atom": 11.82, "magnetic_order": "ferromagnetic", "kind_of_order_is_decided_in_this_method": true, "net_moment_μB_per_formula_unit": 12.5, "formation_energy_with_spin_orbit_eV_per_atom": -0.048, "band_gap_with_spin_orbit_eV": 0.0, "states_at_fermi_level_with_spin_orbit_per_eV_per_atom": 0.78, "dimensions_of_bonding": 3, "is_polar": false, "nearest_neighbours_Å": {"Co–Co": 2.45, "Co–Rh": 2.57, "Co–Pt": 2.58}, "neighbours": {"Co1": "8 Co (2 at 2.45, 4 at 2.49 and 2 at 2.71 Å), 2 Pt at 2.58 Å and 2 Rh at 2.58 Å [anticuboctahedron]", "Co2": "8 Co (2 at 2.47, 4 at 2.49 and 2 at 2.70 Å), 2 Rh at 2.57 Å and 2 Pt at 2.58 Å [anticuboctahedron]", "Rh": "12 Co (6 at 2.57 and 6 at 2.58 Å) [anticuboctahedron]", "Pt": "12 Co at 2.58 Å [anticuboctahedron]"}, "shortest_distances_of_other_pairs_Å": {"Rh–Pt": 3.62}, "lowest_mixture_of_other_formulas": [{"formula": "Co3Pt", "space_group": "P6_3/mmc", "share_of_atoms": 0.5, "formation_energy_eV_per_atom": -0.117, "structure_is_from": "the Materials Project"}, {"formula": "Co7Rh6", "space_group": "R-3m", "share_of_atoms": 0.271, "formation_energy_eV_per_atom": -0.029, "structure_is_from": "our own calculations"}, {"formula": "Co", "share_of_atoms": 0.229}], "energy_above_that_mixture_meV_per_atom": 17}, "notes_on_the_results": {"notes": ["Another structure of this formula, one built by analogy with a form of Mn₆RhPt, in space group P4/mmm, lies 8 meV per atom above the crystal."]}, "run_times": {"relaxation_and_ground_state": ["The learned potential PET-OMat, first guess at the structure, which DFT may not use (8 atoms): 9 s on 4 vCPUs (AMD EPYC).", "r²SCAN single point, 10 runs (8 atoms): from 9 s (640 k-points, light settings) to 42 s (640 k-points, spin-polarised, light settings) on 4 vCPUs (AMD EPYC), summing to 3.9 min.", "r²SCAN single point, 6 runs (16 atoms, spin-polarised): from 14 s to 43 s (both of those: 320 k-points, light settings) on 16 vCPUs (AMD EPYC), summing to 2.5 min.", "r²SCAN relaxation, 4 runs (spin-polarised): from 15 s (8 atoms, 441 k-points, 6 steps) to 64 s (16 atoms, 210 k-points, 8 steps) on 16 vCPUs (AMD EPYC), summing to 2.2 min.", "r²SCAN single point with band energies (8 atoms, 1,200 k-points, bands at 209 k-points, spin-polarised): 25 s on 16 vCPUs (AMD EPYC).", "r²SCAN single point with density of states (8 atoms, 252 k-points, 2,016-point k-mesh for the density of states, spin-polarised): 41 s on 4 vCPUs (AMD EPYC).", "r²SCAN+SOC single point with density of states (8 atoms, 252 k-points, 2,016-point k-mesh for the density of states): 29 s on 16 vCPUs (AMD EPYC).", "Together these used 1.8 vCPU-hours."]}}